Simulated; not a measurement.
{"formula": "K3Ti2NbO8", "space_group": "P-3m1", "property": "refractive index and optical absorption", "method": {"name": "r²SCAN by independent particles, moved to HSE06's gap, without excitons, local fields, phonons or spin–orbit coupling", "program": "dft", "known_error": "In our tests on 54 crystals with direct gaps over 1.2 eV, it missed the refractive index measured below the gap by 3% on average, while Abbe numbers were about a quarter too high, and absorption near the edge was often only half the measured."}, "notes": ["The onsets share the error of HSE06's gap. In our tests on 35 oxides of early transition metals to which it gave over 4 eV, HSE06's gap was always wider than the measured one, mostly an edge of absorption, by 1.0 eV on average.", "Coordinates of k are in the reciprocal axes of the conventional cell.", "The remaining notes are on the crystal's structure and ground state.", "In a wide-gap oxide of Ti, V, Nb, Ta, Mo or W, the gap in r²SCAN is typically 0 to 15% below the measured edge of absorption, by our tests."], "values": {"refractive_index_at_long_wavelengths": 1.92, "electronic_permittivity": 3.67, "refractive_index_at_589_nm": 1.97, "refractive_index_at_589_nm_by_polarisation": {"across c": 1.93, "along c": 2.05}, "birefringence_at_long_wavelengths": 0.114, "birefringence_at_589_nm": 0.122, "abbe_number": 24, "onset_of_direct_absorption_at_1_per_μm_eV": 4.28, "onset_above_band_gap_eV": 0.18, "onset_of_direct_absorption_at_10_per_μm_eV": 4.88, "direct_absorption_at_589_nm_per_μm": 0, "efficiency_of_an_ideal_solar_cell_0.5_μm_thick_by_direct_absorption_percent": 0.0}, "structure": {"cell": {"a": 5.798, "c": 7.435}, "sites": [["K", "1a", 0, 0, 0], ["K", "2d", "1/3", "2/3", 0.3159], ["Ti", "2d", "1/3", "2/3", 0.7502], ["Nb", "1b", 0, 0, 0.5], ["O", "2d", "1/3", "2/3", 0.9776], ["O", "6i", 0.1609, 0.8391, 0.6562]], "relaxed_in": "r²SCAN", "starting_structure": "a calculated one from the Alexandria database"}, "ground_state": {"method": "r²SCAN", "program": "dft", "energy_above_hull_meV_per_atom": 57, "magnetic_order": "none"}, "notes_on_the_results": {"notes": ["Every transition is moved up by 1.05 eV, which makes the least direct gap 4.28 eV, as in HSE06. The band gap in HSE06 is 4.10 eV, and without phonons nothing is absorbed between the two.", "The transition across r²SCAN's least direct gap, at a point near k = (0.06, 0, 0.11), is weak: its Kane energy 2|p|²/m is 0.27 eV, as a mean over polarisations (0.09 across c and 0.62 along c). That is summed over the 2 transitions within about 0.03 eV of the lowest. The first transition at that point whose mean Kane energy is 1 eV or more lies 0.81 eV higher.", "The polarisations' onsets lie close together: their spread, from where one reaches 1 per μm to where all do, is 0.01 eV.", "Up to 11 eV, the mean ε₂, smoothed by 0.1 eV, has peaks of 4.4 at 5.7 eV, 4.3 at 6.6 eV, 3.7 at 8.8 eV and 3.8 at 9.6 eV."]}, "run_times": {"this_property": ["HSE06 single point with band energies (14 atoms, 36 k-points, bands at 4 k-points): 20 s on 16 vCPUs (Intel Xeon).", "r²SCAN single point with independent-particle optics (14 atoms, 100 k-points, 117 bands, k·p interpolation between the k-points): 52 s on 4 vCPUs (Intel Xeon).", "r²SCAN single point with independent-particle optics (14 atoms, 100 k-points, 1 k-point for the optics, 39 empty bands): 17 s on 4 vCPUs (Intel Xeon).", "Together these used 9.9 vCPU-minutes."]}}